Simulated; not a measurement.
{"formula": "Tl2Pb2Ge2O7", "space_group": "P-3m1", "property": "orbital make-up of the electronic states", "method": {"name": "r²SCAN, with Löwdin's projections of the states", "program": "our DFT code", "known_error": "In our tests on 61 crystals, our DFT code and VASP agreed within 0.05 eV on a centre and 1 point on a share nine times in ten, but another choice of orbitals often changes a share by 10 to 60% of itself, and typically moves a centre by 0.1 eV, or by 0.3 for an early metal's d and 0.7 for a metal's p."}, "notes": ["Our DFT code projects the states on free atoms' orbitals, made orthogonal by Löwdin's method, and our own script averages over energy, so counts and shares are approximate.", "A shell's centre is the mean energy of the middle 80% of its filled states, over all its element's atoms, and its marks are the means around their 10% and 90% points. Its count includes its share of the bonds, so a formally empty shell has one too.", "What a shell has below the lowest energy that is counted, as in the 2s bands of N, O and F, is left out, so its count can be short.", "Energies are from the valence-band top, and states are counted down to −12 eV, or −17 for Tl 6s, Pb 6s and Ge 4s. A shell may have gaps between its marks, so its centre is a mean and needn't be a level. Weight in a distant band can pull a mark far out, and the centre too.", "The shares of the highest filled and the lowest empty state are means over any states that are degenerate with them. Those within 0.3 eV can differ, since a flatter band nearby can outweigh that state.", "The rest of the states lies in shells that aren't named, such as most elements' outer s, or in no orbital, as between the atoms.", "These states are calculated without spin–orbit coupling, which would split Pb 6p and Tl 6p.", "The remaining notes are on the crystal's structure and ground state.", "The gap in r²SCAN is typically 20 to 30% too narrow, by our tests."], "values": {"filled_shells": {"Tl 6s": {"electrons_per_atom": 1.8, "centre_eV": -2.63, "lower_mark_eV": -4.7, "upper_mark_eV": -0.2}, "Tl 6p": {"electrons_per_atom": 0.6, "centre_eV": -2.58, "lower_mark_eV": -5.1, "upper_mark_eV": -1.0}, "Pb 6s": {"electrons_per_atom": 1.6, "centre_eV": -5.6, "lower_mark_eV": -7.9, "upper_mark_eV": -0.7}, "Pb 6p": {"electrons_per_atom": 1.2, "centre_eV": -2.51, "lower_mark_eV": -5.1, "upper_mark_eV": -0.6}, "Ge 4s": {"electrons_per_atom": 0.5, "centre_eV": -7.15, "lower_mark_eV": -9.4, "upper_mark_eV": -4.8}, "Ge 4p": {"electrons_per_atom": 1.0, "centre_eV": -4.01, "lower_mark_eV": -6.5, "upper_mark_eV": -2.4}, "O 2p": {"electrons_per_atom": 5.0, "centre_eV": -2.29, "lower_mark_eV": -5.8, "upper_mark_eV": -0.7}}, "shares_within_0.3_eV_of_the_valence_band_top_percent": {"O 2p": 61, "Tl 6s": 24, "Pb 6s": 6, "Pb 6p": 6, "Tl 6p": 1, "the rest": 2}, "shares_within_0.3_eV_of_the_conduction_band_bottom_percent": {"Pb 6p": 52, "Tl 6p": 18, "O 2p": 15, "Ge 4s": 1, "the rest": 13}, "shares_of_the_highest_filled_state_percent": {"O 2p": 63, "Tl 6s": 29, "Pb 6s": 3, "Pb 6p": 3, "the rest": 2}, "shares_of_the_lowest_empty_state_percent": {"Pb 6p": 52, "Tl 6p": 19, "O 2p": 15, "Ge 4s": 1, "the rest": 13}}, "structure": {"cell": {"a": 5.865, "c": 7.96}, "sites": [["Tl", "2d", "1/3", "2/3", 0.4165], ["Pb", "2d", "1/3", "2/3", 0.8827], ["Ge", "2c", 0, 0, 0.2235], ["O", "1a", 0, 0, 0], ["O", "6i", 0.1638, 0.8362, 0.71]], "relaxed_in": "r²SCAN", "starting_structure": "a calculated one, made by putting other elements into a structure from the Materials Project or the Crystallography Open Database and relaxing it with the learned potential PET-OMat"}, "ground_state": {"method": "r²SCAN", "program": "our DFT code", "energy_above_hull_meV_per_atom": 17, "magnetic_order": "none"}, "notes_on_the_results": {"notes": ["The remaining notes are on the crystal's structure and ground state.", "The crystal's relaxation began in space group P-3 with 13 atoms in the primitive cell, and ended within 0.03 Å of the higher symmetry of space group P-3m1."]}, "run_times": {"this_property": ["Our DFT code, r²SCAN single point with density of states (13 atoms, 100 k-points, 847-point k-mesh for the density of states): 21 s on 16 vCPUs (Intel Xeon)."]}}